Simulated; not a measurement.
{"series": "N in place of O, in a stack of monoclinic HfO₂(010) between TiN(001) electrodes with 3.7 more O per nm², by its depth", "what_changes": "its depth", "about": "These values are gathered from the members' own records, and the series may have further members that aren't given here. A pair of members is compared in the methods that have both. The methods disagree on it if two put it in opposite orders, each by more than any stated margin, and it's otherwise too close to tell if one is within that margin. Signs are counted likewise. A percentage is null where the mean size is within the margin. Agreement between methods doesn't show that they're right.", "quantities": [{"quantity": "the formation energy at the electrode's Fermi level, with atoms from their elements, in eV", "methods_and_checks": ["Plane-wave PAW DFT, with waves that fade out about a cutoff of 510 eV and end at 561, a shifted 2×2×1 k-mesh and 0.2 eV of Gaussian smearing, extrapolated to none. The meta-GGA r²SCAN relaxed all the atoms, and so did the screened hybrid HSE06 for a defect that was put over 3.5 Å into the oxide. The other values, with the meta-GGA LAK's and the GGA PBEsol's, are single points on r²SCAN's structures. Each functional's last run had a search for lower electronic states, and a free spin unless a note says otherwise. A hybrid gives the oxide the widest gap of these, and is the least suited to the metal. Against 10 measured barriers for electrons, in stacks with stoichiometric interfaces, HSE06 was 1.34 eV off on average (42% of their size), mostly too low. That failed our check, as it did no better between like cases than predicting no change. Against 8 measured barriers for electrons, in stacks with oxidised interfaces, HSE06 was 0.80 eV off on average (25% of their size), mostly too low. That failed our check, as it did no better between like cases than predicting no change. A defect's shift of the barrier had the measured sign in 9 of 9 cases in HSE06, as a median over sites, though 7 of those medians were under 0.1 eV. No formation energy or size of a shift was checked. The cell is neutral, so any charge on the defect comes from the electrodes, whose Fermi level sets it. Every value is for this cell's 9.4 × 10¹³ defects per cm², with no correction to a lone defect. Inside the oxide that density favours smaller charges, lowers a positive defect's levels and raises a negative one's. No value has vibrations or temperature. "], "members": [{"member": "2.1 Å from the electrode's outer plane at interface 1, where O126 had two Hf and one Ti", "HSE06": 3.23, "LAK": 3.38, "r²SCAN": 3.37, "PBEsol": 3.36}, {"member": "4.3 Å from the electrode's outer plane at interface 1, in the monoclinic HfO₂, where O152 had three Hf", "note": "In LAK charge −1 is only 0.06 eV higher.", "HSE06": 3.54, "LAK": 3.75, "r²SCAN": 3.66}, {"member": "7.3 Å from the electrode's outer plane at interface 1, in the monoclinic HfO₂, where O173 had three Hf", "note": "Its charge state is −1 in HSE06, LAK and r²SCAN.", "HSE06": 3.93, "LAK": 4.1, "r²SCAN": 4.05}, {"member": "10.0 Å from the electrode's outer plane at interface 1, in the monoclinic HfO₂, where O198 had three Hf", "note": "Its charge state is −1 in HSE06, LAK and r²SCAN.", "HSE06": 3.97, "LAK": 4.15, "r²SCAN": 4.09}], "agreement": {"margin": 0.05, "all methods": {"on_each_member's_sign": {"agree": 4, "disagree": 0}, "on_each_pair's_order": {"agree": 5, "disagree": 0, "too_close_to_tell": 1}}, "LAK against HSE06": {"on_each_member's_sign": {"agree": 4, "disagree": 0}, "on_each_pair's_order": {"agree": 5, "disagree": 0, "too_close_to_tell": 1}, "mean_difference": 0.177, "mean_absolute_difference_as_percent_of_the_mean_size": 4.8, "mean_absolute_difference_in_changes_between_members_as_percent_of_their_mean_size": 7.3}, "r²SCAN against HSE06": {"on_each_member's_sign": {"agree": 4, "disagree": 0}, "on_each_pair's_order": {"agree": 5, "disagree": 0, "too_close_to_tell": 1}, "mean_difference": 0.125, "mean_absolute_difference_as_percent_of_the_mean_size": 3.4, "mean_absolute_difference_in_changes_between_members_as_percent_of_their_mean_size": 2.3}}}, {"quantity": "the shift of the electron barrier at the nearer interface, in eV", "methods_and_checks": ["Plane-wave PAW DFT, with waves that fade out about a cutoff of 510 eV and end at 561, a shifted 2×2×1 k-mesh and 0.2 eV of Gaussian smearing, extrapolated to none. The meta-GGA r²SCAN relaxed all the atoms, and so did the screened hybrid HSE06 for a defect that was put over 3.5 Å into the oxide. The other values, with the meta-GGA LAK's and the GGA PBEsol's, are single points on r²SCAN's structures. Each functional's last run had a search for lower electronic states, and a free spin unless a note says otherwise. A hybrid gives the oxide the widest gap of these, and is the least suited to the metal. Against 10 measured barriers for electrons, in stacks with stoichiometric interfaces, HSE06 was 1.34 eV off on average (42% of their size), mostly too low. That failed our check, as it did no better between like cases than predicting no change. Against 8 measured barriers for electrons, in stacks with oxidised interfaces, HSE06 was 0.80 eV off on average (25% of their size), mostly too low. That failed our check, as it did no better between like cases than predicting no change. A defect's shift of the barrier had the measured sign in 9 of 9 cases in HSE06, as a median over sites, though 7 of those medians were under 0.1 eV. No formation energy or size of a shift was checked. The cell is neutral, so any charge on the defect comes from the electrodes, whose Fermi level sets it. Every value is for this cell's 9.4 × 10¹³ defects per cm², with no correction to a lone defect. Inside the oxide that density favours smaller charges, lowers a positive defect's levels and raises a negative one's. No value has vibrations or temperature. "], "members": [{"member": "2.1 Å from the electrode's outer plane at interface 1, where O126 had two Hf and one Ti", "HSE06": 0.11, "LAK": 0.1, "r²SCAN": 0.09, "PBEsol": 0.08}, {"member": "4.3 Å from the electrode's outer plane at interface 1, in the monoclinic HfO₂, where O152 had three Hf", "note": "In LAK charge −1 is only 0.06 eV higher.", "HSE06": 0.16, "LAK": 0.16, "r²SCAN": 0.15}], "agreement": {"margin": 0.02, "all methods": {"on_each_member's_sign": {"agree": 2, "disagree": 0}, "on_each_pair's_order": {"agree": 1, "disagree": 0}}, "LAK against HSE06": {"on_each_member's_sign": {"agree": 2, "disagree": 0}, "on_each_pair's_order": {"agree": 1, "disagree": 0}, "mean_difference": -0.005, "mean_absolute_difference_as_percent_of_the_mean_size": 3.7, "mean_absolute_difference_in_changes_between_members_as_percent_of_their_mean_size": 20.0}, "r²SCAN against HSE06": {"on_each_member's_sign": {"agree": 2, "disagree": 0}, "on_each_pair's_order": {"agree": 1, "disagree": 0}, "mean_difference": -0.015, "mean_absolute_difference_as_percent_of_the_mean_size": 11.1, "mean_absolute_difference_in_changes_between_members_as_percent_of_their_mean_size": 20.0}}}]}